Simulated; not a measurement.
{"formula": "RbMnCl2F", "space_group": "P4/mmm", "property": "magnetic ground state among collinear orders", "method": {"name": "r²SCAN+U (U = 1.7 eV on Mn)", "program": "dft", "known_error": "On oxides and halides with a U in our tests, it told rightly whether a magnet has a net moment or is an antiferromagnet in 158 of 184, missed measured ordered moments by 0.3 μB on average, and gave an order to 10 of 11 that really have none. Its competing phases and elements may have used any of our builds. Put on one zero, their energies agreed within 0.13 meV per atom in nine of ten, but about one magnetic run in fifty ended in another state."}, "notes": ["The moments are spins alone, and a site's is that within a sphere whose radius is about 0.4 of its atom's shortest bond.", "In our tests on five chlorides and bromides, the gap in r²SCAN with a U was up to 1.5 eV too narrow. We have tested no fluoride, whose gap may be several eV too narrow."], "caution": "Some of these results are doubtful; see the notes after them.", "structure": {"cell": {"a": 5.211, "c": 4.121}, "sites": [["Rb", "1a", 0, 0, 0], ["Mn", "1d", 0.5, 0.5, 0.5], ["Cl", "2e", 0, 0.5, 0.5], ["F", "1c", 0.5, 0.5, 0]], "relaxed_in": "r²SCAN+U (U = 1.7 eV on Mn)", "starting_structure": "a calculated one from the Alexandria database"}, "values": {"magnetic_order": "antiferromagnetic", "kind_of_order_is_decided_in_this_method": true, "net_moment_μB_per_formula_unit": 0.0, "site_moments_μB": {"Mn": [4.15, -4.15]}, "list_of_orders": [{"order": "the ground state's order (spins opposed in all of the Mn–Mn pairs at 4.12 Å and all at 5.21 Å)", "energy_meV_per_magnetic_atom": -31}, {"order": "spins opposed in none of the Mn–Mn pairs at 4.12 Å and all at 5.21 Å", "energy_meV_per_magnetic_atom": -26}, {"order": "spins opposed in all of the Mn–Mn pairs at 4.12 Å and half at 5.21 Å", "energy_meV_per_magnetic_atom": -21}, {"order": "spins opposed in none of the Mn–Mn pairs at 4.12 Å and half at 5.21 Å", "energy_meV_per_magnetic_atom": -13.8}, {"order": "parallel spins", "energy_meV_per_magnetic_atom": 0}]}, "ground_state": {"method": "r²SCAN+U", "program": "dft", "energy_above_hull_meV_per_atom": 14}, "notes_on_the_results": {"notes": ["By their coarse meshes of k-points, the list's energies can be several meV off.", "Spins are opposed in all of the Mn–Mn pairs at 4.12 Å and in all at 5.21 Å. The spins form alternating (111) layers, 2.7 Å apart. The pairs that Cl or F bridges at over 140° are Mn–F–Mn at 4.12 Å (180°), all opposed; and Mn–Cl–Mn at 5.21 Å (180°), all opposed.", "This is the lowest state found from six collinear starts. The list's distances and energies, per Mn, are from rougher runs with fewer k-points, on the structure relaxed from parallel spins. With the full k-points, and relaxed only where that promised a gain, this state lies 31 meV per Mn below parallel spins. Relaxing this order promised next to no gain, so its structure is the one to which the parallel start relaxed. The list leaves out further states, from −8.2 up."]}}